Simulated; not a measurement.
{"step": "(Cp)* → cyclo[CCHCHCHCH]* + H*", "abbreviations": {"Cp": "cyclopentadienyl, C5H5"}, "face": "Pt(111)", "about": "Part of a network of reactions for the thermal atomic layer deposition of Pt on itself. The slab was cut from the crystal at rev-vdW-DF2's lattice (a = 3.954 Å), and is 6.8 Å thick, with its lowest 50% of atoms held. In rev-vdW-DF2's tests of this slab with Cl, CO and an adatom, a finer k-mesh than the energies' moved an energy of adsorption by up to 0.02 eV (1.5%), a wider cell (where the site was the same) by 0.03 eV (1.7%), and more held layers by 0.04 eV (2.7%), where the percentages are of those energies' mean size.", "method": "Plane-wave PAW DFT in our DFT code. rev-vdW-DF2 made the structures and vibrations, from starts that learned potentials proposed, and r²SCAN+rVV10, optB88-vdW and RPBE are single points on those structures. optB88-vdW is close kin to rev-vdW-DF2, so their agreement shows little, and RPBE has no dispersion, so it binds large fragments too weakly. A star marks what is adsorbed. Each fragment is alone in its cell on a clean face, where a film that grows is crowded and rough. Energies are electronic, with no zero-point energy unless they say so. The slab is Pt76, with its lowest 38 atoms held, in a cell of 1.29 nm² by 22.5 Å, with a dipole correction. Its k-mesh is 2×2 shifted for structures and 3×3 shifted for energies, which are extrapolated from a Gaussian smearing of 0.2 eV. Each energy had a search for lower electronic states. rev-vdW-DF2's also tested for a magnet, and the other methods have spin only where it found one. Wavenumbers are with the slab held still, so by the reduced mass the stretch of a bond to one of its atoms is too low, by up to about half where that atom is much the lighter. Reactants and products are each at their lowest found, and apart, from runs that aren't among those timed here. Atoms count as bonded within 1.22 times the sum of their covalent radii plus 0.1 Å, and hollows of different stacking aren't told apart.", "search": "The learned potential PET-MAD began 18 scans and 40 guesses with the bonds half made, and refined the lowest, which it also tried at 24 other places. Another learned potential climbed from 32 copies of the lowest tops. DFT tried 4 of the lowest paths, and a lower one may exist. Moves between sites and conformers are taken to be faster than the step. One calculator jumped between all these structures, which is the likely cause of any warning on its trajectory's energy.", "known_errors": ["Against 15 barriers of small molecules on Ru, Rh, Ir and NiAl, derived from measurements (three are those of functionals that match molecular beams, one of them RPBE), the mean absolute error was 0.41 eV (46% of the mean size) in rev-vdW-DF2, 0.50 (55%) in r²SCAN+rVV10, 0.35 (39%) in optB88-vdW and 0.16 (18%) in RPBE. On average rev-vdW-DF2 put the 7 from the gas 0.56 eV (77%) too low, the 5 splittings on the surface 0.29 eV (31%) too low and the 3 recombinations 0.28 eV (22%) too high. In rev-vdW-DF2, 29 differences between them of over 0.2 eV (0.87 on average) were 58% off, and 86% had the right sign. So rev-vdW-DF2 missed our pass mark (0.2 eV and 25%, with differences under 50% off and 85% right in sign). RPBE met it. Trends between faces are barely tested. No measured case had a halogen, a precursor or a large ligand, or was on Mo or a silicide.", "A random 162 steps were searched again on PET-MAD alone, about three times as hard and from another seed. In rev-vdW-DF2 its top was over 0.1 eV lower (about 14% of a typical barrier) in 24, and that much higher in 11. Only 10 of the lower ones were converged saddles that lead to the products, and those were at most 0.5 eV lower.", "As a test of the program alone, VASP made r²SCAN+rVV10 single points on the same structures for 1099 steps of smaller fragments without spin. Its barriers differed from our DFT code's by a mean 0.004 eV (0.6% of their mean size), and by at most 0.03."], "outcome": "The top is a saddle that was converged on DFT's forces, with a negative curvature along its mode. DFT relaxations from its two sides gave the structures before and after it. Those could stop at 0.05 eV/Å, so either may be a shelf and no true minimum.", "top_above_the_reactants_eV": {"rev-vdW-DF2": 1.35, "r²SCAN+rVV10": 1.3, "optB88-vdW": 1.45, "RPBE": 1.46, "range": "0.16 eV, 12% of their mean size (0.15 eV without RPBE)"}, "reaction_energy_eV": {"rev-vdW-DF2": 0.78, "r²SCAN+rVV10": 0.66, "optB88-vdW": 0.89, "RPBE": 0.88, "range": "0.23 eV, 29% of their mean size (0.23 eV without RPBE)", "signs": "agree"}, "rates": {"about": "By transition-state theory, at kT/h over the highest in free energy of the top and the two sides, with no tunnelling, diffusion or count of equivalent paths. Where two fragments meet, a constant is per site, and is to be multiplied by both coverages. The adsorbate's atoms vibrate harmonically on a rigid slab, with imaginary modes and those under 50 cm⁻¹ raised to that, which understates the entropy of what is loosely bound.", "°C": [200, 300, 400], "forward": {"rev-vdW-DF2_zero_point_change_to_the_top_eV": -0.17, "rev-vdW-DF2_prefactor_over_the_top_at_300_°C_per_s": "1.8e+13", "log10_rate_constant_per_s": {"rev-vdW-DF2": [0.6, 2.9, 4.5], "r²SCAN+rVV10": [1.1, 3.3, 4.9], "optB88-vdW": [-0.5, 2.0, 3.7], "RPBE": [-0.6, 1.9, 3.7], "range": [1.7, 1.4, 1.2], "range_without_RPBE": [1.6, 1.3, 1.2]}}, "backward": {"rev-vdW-DF2_zero_point_change_to_the_top_eV": 0.01, "rev-vdW-DF2_prefactor_over_the_top_at_300_°C_per_s": "1.4e+13", "log10_rate_constant_per_s": {"rev-vdW-DF2": [6.9, 8.1, 8.9], "r²SCAN+rVV10": [6.2, 7.4, 8.3], "optB88-vdW": [7.0, 8.1, 8.9], "RPBE": [6.9, 8.0, 8.8], "range": [0.8, 0.7, 0.6], "range_without_RPBE": [0.8, 0.7, 0.6]}}}, "in_rev-vdW-DF2": {"apart": {"(Cp)*": "C to 1 Pt (×5)", "cyclo[CCHCHCHCH]*": "C to 2 Pt; C to 1 Pt (×4)", "H*": "H to 3 Pt"}, "along_the_path": {"before": {"eV_against_the_top_on_the_structures_mesh": -1.35, "parting_C3–H4_Å": 1.1, "bonded": "C to 1 Pt (×5)"}, "top": {"eV_against_the_top_on_the_structures_mesh": 0.0, "parting_C3–H4_Å": 1.68, "bonded": "C to 1 Pt (×4); C to 2 Pt; H to 1 Pt"}, "after": {"eV_against_the_top_on_the_structures_mesh": -0.42, "parting_C3–H4_Å": 2.95, "bonded": "C to 1 Pt (×4); C to 2 Pt; H to 2 Pt"}}, "at_the_top": {"bonds_to_the_slab_Å": {"C1–Pt(s)": [2.14], "C3–Pt(s)": [2.06, 2.34], "H4–Pt(s)": [1.62], "C5–Pt(s)": [2.06], "C7–Pt(s)": [2.17], "C9–Pt(s)": [2.39]}, "own_bonds_Å": {"C1–C3": 1.45, "C3–C5": 1.49, "C5–C7": 1.52, "C1–C9": 1.43, "C7–C9": 1.47}, "bader_charge_e": 0.11, "bader_charges_e": {"C1": -0.06, "C3": -0.13, "C5": -0.04, "C7": -0.04, "C9": -0.04}, "work_function_eV": {"clean": 5.95, "with_it": 4.94}, "d_band_centre_of_the_bonded_atoms_when_clean_eV": -2.18, "largest_move_of_a_slab_atom_Å": 0.32, "wavenumbers_cm-1": "812i 128 175 234 268 383 406 417 557 638 745 765 806 840 877 885 914 937 1000 1034 1131 1176 1242 1302 1325 1953 3009 3029 3096 3109", "structure_Å": "C1 0.00 0.00 2.14; H2 0.34 0.99 2.45; C3 -1.33 -0.35 1.67; H4 -2.57 0.75 1.90; C5 -1.53 -1.81 1.87; H6 -2.34 -2.14 2.54; C7 -0.15 -2.39 2.09; H8 -0.03 -3.24 2.76; C9 0.73 -1.23 2.27; H10 1.76 -1.29 2.63; Pt(s) 0.38 -0.35 0.07; Pt(s) -2.41 0.73 0.29; Pt(s) -2.10 -2.24 -0.06; Pt(s) 0.50 -3.21 0.19"}}, "run_times": ["a search for a fragment's poses with the learned potential PET-MAD (86 atoms): 462 s on 16 vCPUs (AMD EPYC).", "a search for a step's saddles with the learned potential PET-MAD (86 atoms): 1,085 s on 16 vCPUs (AMD EPYC).", "rev-vdW-DF2 search for a saddle and its ends in our DFT code, with the learned potential PET-MAD choosing the steps, 2 runs (86 atoms): 705 to 2,675 s each on 16 vCPUs (AMD EPYC, Intel Xeon).", "rev-vdW-DF2 relaxation of a slab in our DFT code (76 atoms): 85 s on 16 vCPUs (Intel Xeon).", "rev-vdW-DF2 single point on a slab in our DFT code, with a search for lower electronic states, 3 runs (76 to 86 atoms): 46 to 614 s each on 16 vCPUs (AMD EPYC, Intel Xeon).", "r²SCAN+rVV10 single point on a slab in our DFT code, with a search for lower electronic states, 2 runs (76 to 86 atoms): 208 to 626 s each on 16 vCPUs (AMD EPYC, Intel Xeon).", "optB88-vdW single point on a slab in our DFT code, with a search for lower electronic states, 2 runs (76 to 86 atoms): 71 to 87 s each on 16 vCPUs (AMD EPYC).", "RPBE single point on a slab in our DFT code, with a search for lower electronic states, 2 runs (76 to 86 atoms): 78 to 85 s each on 16 vCPUs (AMD EPYC).", "searches for saddles and their ends with a learned potential, and not DFT (86 atoms): 12 s on one shared H100.", "rev-vdW-DF2 force constants of an adsorbate by finite differences in our DFT code, 2 runs (86 atoms): 700 to 1,201 s each on 16 vCPUs (AMD EPYC, Intel Xeon)."]}